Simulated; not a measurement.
{"formula": "CaCoHf2N4", "space_group": "Cmcm", "property": "relaxed structure and formation energy", "method": {"name": "r²SCAN", "program": "dft", "known_error": "On compounds other than oxides and halides in our tests, it missed measured formation enthalpies by 0.06 eV per atom and volumes by 1.6% on average. Its competing phases and elements may have used any of our builds. Put on one zero, their energies agreed within 0.13 meV per atom in nine of ten, but about one magnetic run in fifty ended in another state."}, "notes": ["A learned potential took the relaxation's first steps, and DFT finished it. No distortion of lower symmetry was looked for, except any that an order of spins or orbitals brings, so the crystal may be unstable against one.", "The values with spin–orbit coupling rest on a further run, with no atom moved and the spins started along c. All the others leave it out.", "The hull is built from a list of measured and predicted phases of these elements, in the same method. Most of those were relaxed by a learned potential and then loosely by DFT, which in a few left the potential's cell as it was.", "In our tests the cohesive energies of 22 transition metals missed by 0.4 eV per atom on average, and a compound carries its elements' errors in proportion.", "A label such as N1 counts that element's sites, in the structure's order.", "Our list of phases has no other structure of this formula, so none was compared.", "Its gap is called direct or indirect in the zone of the magnetic cell, which is twice as large as the crystal's primitive cell and folds its bands.", "r²SCAN can choose the wrong magnetic order, or give one to a crystal that really has none.", "r²SCAN puts the magnetic metals Cr, Fe and Co too low in energy beside many of their compounds, so this crystal's energy above the hull may be too high."], "caution": "Some of these results are doubtful; see the notes after them.", "values": {"formation_energy_eV_per_atom": -1.409, "energy_above_hull_meV_per_atom": 53, "cohesive_energy_eV_per_atom": 6.25, "band_gap_eV": 0.42, "gap_is_direct": false, "least_direct_gap_eV": 0.57, "density_g_per_cm3": 8.71, "volume_Å3_per_atom": 12.2, "magnetic_order": "antiferromagnetic", "kind_of_order_is_decided_in_this_method": true, "net_moment_μB_per_formula_unit": 0.0, "formation_energy_with_spin_orbit_eV_per_atom": -1.407, "band_gap_with_spin_orbit_eV": 0.42, "dimensions_of_bonding": 3, "is_polar": false, "nearest_neighbours_Å": {"Co–N": 1.92, "Hf–N": 2.11, "Ca–N": 2.43}, "neighbours": {"Ca": "8 N (2 at 2.43, 4 at 2.68 and 2 at 3.01 Å) and 1 Co at 2.87 Å", "Co": "4 N (2 at 1.92 and 2 at 1.93 Å) and 4 Hf at 2.75 Å [CoN₄ tetrahedron]", "Hf": "6 N at 2.11 to 2.35 Å, 2 Co at 2.75 Å and 5 Hf (1 at 3.12, 2 at 3.21 and 2 at 3.22 Å) [HfN₆ octahedron, uneven bonds, angles 85 to 98°]", "N1": "4 Hf at 2.24 Å and 2 Ca at 3.01 Å", "N2": "2 Co at 1.92 Å (114° apart), 2 Hf at 2.35 Å and 2 Ca at 2.43 Å", "N3": "1 Co at 1.93 Å, 3 Hf (1 at 2.11 and 2 at 2.23 Å) and 2 Ca at 2.68 Å"}, "shortest_distances_of_other_pairs_Å": {"Ca–Ca": 3.22, "Co–Co": 3.22, "Ca–Hf": 3.61}, "lowest_mixture_of_other_formulas": [{"formula": "CaHf4N6", "space_group": "Cmcm", "share_of_atoms": 0.458, "formation_energy_eV_per_atom": -1.866, "structure_is_from": "Alexandria"}, {"formula": "CaHfN2", "space_group": "R-3m", "share_of_atoms": 0.333, "formation_energy_eV_per_atom": -1.818, "structure_is_from": "the Materials Project"}, {"formula": "Co", "share_of_atoms": 0.125}, {"formula": "N2", "space_group": "Pa-3", "share_of_atoms": 0.083, "formation_energy_eV_per_atom": -0.016, "structure_is_from": "the Materials Project"}], "energy_above_that_mixture_meV_per_atom": 53}, "structure": {"cell": {"a": 3.224, "b": 10.875, "c": 11.134}, "sites": [["Ca", "4c", 0, 0.1049, 0.25], ["Co", "4c", 0, 0.8409, 0.25], ["Hf", "8f", 0, 0.3666, 0.051], ["N", "4a", 0, 0, 0], ["N", "4c", 0, 0.4373, 0.25], ["N", "8f", 0, 0.2616, 0.6088]], "relaxed_in": "r²SCAN", "before_relaxation": {"source": "a calculated one from the Alexandria database", "space_group": "Cmcm", "cell": {"a": 3.211, "b": 10.921, "c": 11.133}, "sites": [["Ca", "4c", 0, 0.106, 0.25], ["Co", "4c", 0, 0.8403, 0.25], ["Hf", "8f", 0, 0.3668, 0.0508], ["N", "4a", 0, 0, 0], ["N", "4c", 0, 0.4329, 0.25], ["N", "8f", 0, 0.2626, 0.6103]]}}, "notes_on_the_results": {"notes": ["Through its 8 N, Ca shares faces with 2 Ca, edges with 3 Co and 10 Hf, and corners with 2 Ca, 2 Co and 4 Hf. Through its 4 N, Co shares edges with 3 Ca and 4 Hf, and corners with 2 Ca, 2 Co (Co–N–Co 114°) and 2 Hf. Through its 6 N, Hf shares edges with 5 Ca, 2 Co and 5 Hf, and corners with 2 Ca, 1 Co and 3 Hf (Hf–N–Hf 142 to 180°).", "The formation energy is relative to fcc Ca, ferromagnetic fcc Co (lower in r²SCAN than its usual form), hcp Hf and N₂ molecules.", "In its magnetic order, a distortion shifts atoms by up to 0.01 Å, which is averaged out in the structure that is given.", "Without a U, the gap in r²SCAN of a compound with moments on an open d shell can be several times too narrow."]}, "run_times": {"relaxation_and_ground_state": ["The learned potential PET-OMat, first guess at the structure, which DFT may not use (16 atoms): 10 s on 4 vCPUs (Intel Xeon).", "r²SCAN single point, 2 runs (16 atoms): 23 s (240 k-points, light settings) and 28 s (80 k-points, spin-polarised) on 4 vCPUs (Intel Xeon).", "r²SCAN single point, 19 runs (spin-polarised): from 9 s (16 atoms, 288 k-points, light settings) to 2.8 min (64 atoms, 72 k-points, light settings) on 16 vCPUs, summing to 14 min.", "r²SCAN relaxation, 3 runs (spin-polarised): from 43 s (16 atoms, 192 k-points, 7 steps) to 59 s (32 atoms, 48 k-points, 6 steps) on 16 vCPUs (Intel Xeon), summing to 2.6 min.", "r²SCAN single point with band energies, 3 runs (32 atoms, spin-polarised): from 17 s (40 k-points, bands at 15 k-points) to 2.6 min (96 k-points, bands at 106 k-points) on 16 vCPUs, summing to 3.9 min.", "r²SCAN+SOC single point with band energies (32 atoms, 40 k-points, bands at 15 k-points): 83 s on 16 vCPUs (Intel Xeon).", "Together these used 6.0 vCPU-hours."]}}